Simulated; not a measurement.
{"formula": "Ca4P6O19", "space_group": "P-1", "property": "point defect", "of": {"defect": "La on Ca's site", "site": ["Ca", "2i", 0.1878, 0.0094, 0.6348]}, "method": {"name": "r²SCAN supercell at one k-point, searched from several starting structures in PBEsol, corrected for its size, and set against HSE06's band edges", "program": "VASP 6.6.1, with our DFT code for the band edges and the permittivity, and pydefect 0.10.1 for the correction"}, "notes": ["The remaining notes are on the crystal's structure and ground state.", "The gap in r²SCAN is typically 20 to 30% too narrow, by our tests."], "caution": "Some of these results are doubtful; see the notes after them.", "structure": {"cell": {"a": 6.872, "b": 9.173, "c": 12.82, "alpha": 109.59, "beta": 99.91, "gamma": 91.63}, "sites": [["Ca", "2i", 0.0264, 0.1837, 0.1478], ["Ca", "2i", 0.0986, 0.6484, 0.3338], ["Ca", "2i", 0.1878, 0.0094, 0.6348], ["Ca", "2i", 0.3537, 0.8716, 0.1223], ["P", "2i", 0.125, 0.1875, 0.88], ["P", "2i", 0.2049, 0.6307, 0.6212], ["P", "2i", 0.2728, 0.0526, 0.3754], ["P", "2i", 0.2857, 0.4621, 0.0923], ["P", "2i", 0.3733, 0.3314, 0.5833], ["P", "2i", 0.465, 0.759, 0.8496], ["O", "2i", 0.0023, 0.1172, 0.9436], ["O", "2i", 0.0061, 0.7753, 0.2126], ["O", "2i", 0.0496, 0.5941, 0.6795], ["O", "2i", 0.1113, 0.0958, 0.2973], ["O", "2i", 0.1286, 0.4324, 0.1523], ["O", "2i", 0.1601, 0.7245, 0.5462], ["O", "2i", 0.1792, 0.9681, 0.4417], ["O", "2i", 0.2197, 0.2677, 0.6307], ["O", "2i", 0.2404, 0.35, 0.9652], ["O", "2i", 0.2891, 0.0892, 0.8369], ["O", "2i", 0.2887, 0.477, 0.5504], ["O", "2i", 0.3066, 0.8138, 0.9163], ["O", "2i", 0.3355, 0.6204, 0.0943], ["O", "2i", 0.3502, 0.1336, 0.1202], ["O", "2i", 0.3892, 0.2156, 0.4635], ["O", "2i", 0.3902, 0.7255, 0.7181], ["O", "2i", 0.4241, 0.6185, 0.3492], ["O", "2i", 0.4378, 0.9725, 0.3201], ["O", "2i", 0.4901, 0.4047, 0.1422]], "relaxed_in": "r²SCAN", "starting_structure": "a calculated one from the Materials Project"}, "values": {"host_band_gap_eV": 7.43, "stable_charges": null, "transition_levels": [{"charges": "+1/-1", "above_valence_band_eV": null, "below_conduction_band_eV": null}, {"charges": "-1/-2", "above_valence_band_eV": null, "below_conduction_band_eV": null}, {"charges": "-2/-3", "above_valence_band_eV": 5.18, "below_conduction_band_eV": 2.26}], "formation_energy_with_fermi_level_at_valence_band_top_eV": {"+1": -3.14, "0": 2.85, "-1": null, "-2": 11.97, "-3": 17.15}, "formation_energy_with_fermi_level_in_mid_gap_eV": 0.58, "growth_for_these_energies": {"favours_the_defect": "most", "chemical_potentials_from_elements_at_0_K_eV": {"La": -7.03, "Ca": -5.36}, "in_equilibrium_with": ["elemental P", "solid Ca₂P₂O₇", "solid CaP₂O₆", "solid LaPO₄ from the Materials Project"]}, "unpaired_electrons": {"+1": 0, "-1": 0, "-2": 1, "-3": 0}, "capture_of_a_carrier": {"charge_before": -3, "captures": "hole", "zero_phonon_line_eV": 5.18, "relaxation_energy_eV": 2.24, "mean_phonon_energy_meV": 64, "huang_rhys_factor": 35.2, "classical_barrier_to_nonradiative_capture_eV": 0.96, "emission_peak_if_radiative_eV": 2.94, "emission_width_at_300_K_eV": 0.97}}, "ground_state": {"method": "r²SCAN", "program": "our DFT code", "energy_above_hull_meV_per_atom": 1, "magnetic_order": "none"}, "notes_on_the_results": {"notes": ["Charges from +1 to −3 were calculated, in a supercell of 116 atoms whose images lie 11.3 Å apart. There, at one mean-value k-point, away from Γ, VASP relaxed 22 defect structures with PBEsol, and then, with r²SCAN, the best at each charge that the defect held. A relaxation stops, often at its first step in the second functional, once it is predicted to gain under 4 meV more in the first or 8 meV in the second, and that gain is counted. One that runs out of steps may have up to 50 meV left. The size correction (after Kumagai and Oba) uses a static permittivity of 6.1 to 10.7 by axis. Of three sites it is on the one that is lowest at a charge of +1, by 0.09 and 0.36 eV in PBEsol. Its other charges were started only there, and on another site its levels may differ. Of the four sites that Ca has, only three were calculated.", "Aligned by the mean electrostatic potential, HSE06's valence-band top lies 0.83 eV below r²SCAN's, and its conduction-band bottom 0.35 eV above r²SCAN's, whose gap is 6.26 eV with the supercell's settings. Unless it is said below, a deep level stays put while those edges move, so its depth changes by that edge's shift.", "At a charge of +1, it has 8 O at 2.41 to 2.63 Å, where Ca had 8 O at 2.37 to 2.82 Å. At a charge of −2, with one unpaired electron and 92% of the atoms' spin on one P, one La and three O, it has 8 O at 2.42 to 2.68 Å, where Ca had 8 O at 2.37 to 2.82 Å, and 2 P atoms have moved 0.8 to 1.0 Å off their sites. At a charge of −3, it has 8 O at 2.40 to 2.75 Å, where Ca had 8 O at 2.37 to 2.82 Å, and 2 P atoms have moved 0.8 to 1.0 Å off their sites.", "At a charge of −1 it or the atoms near it can rearrange, but the best such structure that was found misses being stable by 0.53 eV where it comes nearest: it has 8 O at 2.45 to 2.78 Å and 1 P at 2.89 Å, where Ca had 8 O at 2.37 to 2.82 Å, and 3 O atoms have moved 0.7 to 0.9 Å off their sites.", "At a charge of −3 the defect can capture a hole from the valence-band top, which frees 5.18 eV. The atoms then move, by 6.3 amu^½ Å in mass-weighted distance, and give 2.24 eV to phonons, so the emission peaks at 2.94 eV. Of that relaxation, 0.40 eV is the correction for the cell's size, mostly for the ions' polarisation beyond it. The motion and its forces are only those within the cell. By the forces that set off that motion, the phonons' mean energy is 64 meV, and so the Huang–Rhys factor is 35. That makes the band 0.89 eV wide at half its height in the cold, and 0.97 eV at 300 K. The two states' parabolas cross 0.96 eV up, which is the classical barrier to capture without light. Any error in HSE06's gap passes into these energies. Stiff modes rule the phonons' mean energy, so the Huang–Rhys factor is a lower bound. The hole is taken from its band's edge, though by this method it first traps itself in this crystal, by 1.32 eV, which would lower the zero-phonon line by as much. In our tests in GaN, this method's emission peaks were 0.15 to 0.9 eV too low.", "At a charge of −3 at least one starting structure didn't settle, or rearranged the whole cell, and is left out. Where La has a partly filled d or f shell, its levels are less sure, since r²SCAN misplaces such a shell.", "The closed shell at a charge of −1 came out unstable beside a stable open one, from whose structure it wasn't started. So a lower form or spin of it may have been missed, and its energy and levels aren't settled.", "These numbers aren't settled, and are only for information. The charges that came out stable are +1, −2 and −3. With the Fermi level at the valence-band top, the formation energy came out at 7.46 eV at a charge of −1. Counted from the valence-band top, the runs put the level (+1/−2) at 5.04 eV.", "O₂ is taken as no richer than at 1000 K and 1 bar, and all else is at 0 K. With the Fermi level less than 3.14 eV above the valence-band top, or less than 1.72 eV below the conduction-band bottom, its energy is below zero, so it would form until it had pushed the Fermi level back.", "By this method, the last electron at a charge of −3 is bound hardly more deeply, if at all, than one that traps itself in the perfect crystal, which gains 2.26 eV with its self-interaction avoided. So it may belong or pass to the host, and that charge may not be stable. This La has its usual valence at a charge of +1, so at −2 and −3 the last electrons may be trapped on the host's atoms beside it. Only the nearest neighbours are listed, so longer bonds may be left out. HSE06 often makes so wide a gap too narrow, by a few tenths of an eV or, in the widest, by over 2 eV, so levels may lie further from one edge or both than is given, and one just inside the true gap may be missed. The edges' error also passes into the formation energies of charged states, and of those with a shallow or localised carrier."], "on_the_method": {"known_error": "Twenty donors' levels were 0.15 eV from measured ones on average, but the seven deeper than 0.1 eV were 0.4 off and the worst 1.4; formation energies were 0.5 eV off for Schottky and Frenkel pairs, nearly all in halides, and a like calculation of neutral oxygen vacancies was 0.8 eV off."}}, "run_times": {"this_property": ["Our DFT code, r²SCAN single point (58 atoms, 18 k-points): 13 s on 16 vCPUs (AMD EPYC).", "Our DFT code, HSE06 single point with band energies (58 atoms, 12 k-points, bands at 1 k-point): 4.4 min on 32 vCPUs (AMD EPYC).", "Our DFT code, r²SCAN single point with band energies (58 atoms, 36 k-points, bands at 4 k-points): 26 s on 16 vCPUs (AMD EPYC).", "Our DFT code, r²SCAN DFPT Γ-point phonons, permittivity and Born charges with their ground state (58 atoms, 18 k-points, further k-points of its own for the field's response): 5.6 min on 16 vCPUs (AMD EPYC).", "pydefect, finite-size charge corrections, 25 runs: 2 to 3 s each on 4 vCPUs (AMD EPYC), summing to 57 s.", "Its runs, timed or not, include those on the perfect crystal, and any on an element, but not those behind its hull of competing phases."]}}